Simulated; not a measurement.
{"conductor": "Nb (bcc)", "boundary": "Σ37 (743)[-111] symmetric tilt boundary", "disorientation_deg": 50.6, "series": ["The resistance of grain boundaries in Nb (bcc): symmetric tilt about [-111]", "The resistance of the Σ37 (743)[-111] symmetric tilt boundary in cubic conductors"], "method": "Landauer transmission at zero bias between two semi-infinite perfect crystals, from plane-wave PAW DFT in our DFT code, in r²SCAN, PBEsol and LAK (the meta-GGA of Lebeda, Aschebrock and Kümmel), all on one structure. The junction's potential comes from a slab of 146 atoms, with about 15 Å or more of each crystal, k-points that span 38 Å or more, a Gaussian smearing of 0.1 eV and no search for lower electronic states. Each crystal's potential comes from a bulk run of its own. The plane waves fade out smoothly around 330 eV in r²SCAN, 300 eV in PBEsol and 570 eV in LAK. The conductance per area, G, is averaged over the electrons' energies at 300 K, with the atoms at rest, and is summed over 352 inequivalent k-points in r²SCAN, which the program refined. With G₁ and G₂ the perfect crystals' ballistic conductances, the specific resistance is 1/G − (1/G₁ + 1/G₂)/2, a formula that takes the arriving electrons' directions to be randomised. 1 fΩ m² is 10⁻¹⁵ Ω m². In r²SCAN, PBEsol and LAK we left out the program's second self-consistent run, at 300 K and on refined k-points.", "structure_found_by": "The clean boundary is flat, ordered and at 0 K. 938 trials on interatomic potentials, ranked by the learned potential PET-MAD, proposed its forms. r²SCAN relaxed the best in a periodic bicrystal, whose boundaries are about 14 Å apart, and this is the lowest that ended soundly, or the simplest that ties with it. It was then set between two perfect crystals at r²SCAN's lattice, which were held at the offset of that bicrystal's grains, and r²SCAN relaxed the 26 Å between them again, in a slab with about 7 Å or more of each.", "tests": "On 15 ordered grain boundaries in 11 conductors, 25 Å of each crystal in the slab changed the resistance by at most 0.5%. Relaxing a region about 10 Å thicker around each of those boundaries changed its resistance by at most 2%. As a second code, SIESTA with TBtrans repeated 200 of our smaller ordered boundaries in PBEsol, on the same structures and by the same formula. Of those, 95 had a guest, and 183 were drawn at random. It gave no result on 2 more. Our DFT code's whole resistance differed from SIESTA's by a median 1.3%, and by at most 20%.", "lab_check": "This method missed its lab check. As a share of what measured polycrystals show for each boundary crossed, which is itself uncertain by up to twofold, the median resistance of clean coincidence boundaries was about 90% in Al, 20% in Cu and 20% in Ni. Against less certain measurements it was about 50% in Au and 80% in Mo. Aluminium's coherent twin resisted 9 times as much as in its one measurement, in each of two programs. Earlier studies by this method missed too, as real boundaries in bulk metals resisted more than the calculated ones.", "doubts": ["Some of these results are doubtful; see the notes after them."], "results": {"r²SCAN": {"specific_resistance_fOhm_m2": 0.552, "conductance_per_fOhm_m2": 0.9229, "perfect_crystal's_ballistic_conductance_per_fOhm_m2": 1.88, "percent_of_channels_reflected": 51.0, "program's_estimate_of_the_k_sum's_error_in_the_conductance_percent": 0.8}, "PBEsol": {"specific_resistance_fOhm_m2": 0.531, "conductance_per_fOhm_m2": 0.9452, "perfect_crystal's_ballistic_conductance_per_fOhm_m2": 1.9, "percent_of_channels_reflected": 50.2, "program's_estimate_of_the_k_sum's_error_in_the_conductance_percent": 0.8}, "LAK": {"specific_resistance_fOhm_m2": 0.577, "conductance_per_fOhm_m2": 0.8961, "perfect_crystal's_ballistic_conductance_per_fOhm_m2": 1.85, "percent_of_channels_reflected": 51.7, "program's_estimate_of_the_k_sum's_error_in_the_conductance_percent": 0.8}}, "range_across_methods_as_percent_of_their_mean": 8.2, "resistivity_that_one_such_boundary_across_a_line_every_10_nm_would_add_uOhm_cm": {"r²SCAN": 5.52, "PBEsol": 5.31, "LAK": 5.77}, "copper_calculated_likewise": {"boundary": "Σ5 (210)[001] symmetric tilt boundary", "specific_resistance_fOhm_m2": {"r²SCAN": 0.142, "PBEsol": 0.14, "LAK": 0.146}, "this_boundary's_over_that": {"r²SCAN": 3.9, "PBEsol": 3.8, "LAK": 4.0}}, "the_boundary": {"about": "In r²SCAN, for the clean boundary in the periodic bicrystal. A bond joins atoms within 3.99 Å. An atom is disturbed if its neighbours lie, as a root mean square, over a tenth of the shortest bond from their places in either grain. The grains are distorted even in their middles, so the bicrystal's two boundaries interact. ", "lattice_constants_A": [3.303, 3.303, 3.303], "energy_J_m2": 0.687, "excess_volume_A3_per_A2": 0.08, "repeat's_area_A2": 46.9, "the_boundary's_plane_is": "no mirror or glide plane", "disturbed_atoms_per_nm2": 27.7, "net_bonds_missing_per_nm2": 0.0, "shortest_distances_A": {"bicrystal": {"Nb–Nb": 2.56}, "bulk": {"Nb–Nb": 2.86}}}, "its_electrons": {"method": "r²SCAN", "percent_reflected_at_0.15_eV_below_the_Fermi_level_at_it_and_0.15_eV_above": [53, 51, 50], "least_and_most_Bader_charge_e": {"between_the_crystals": {"Nb": [-0.14, 0.09]}, "in_the_lower_crystal": {"Nb": 0.0}}}, "structure": {"repeat_in_the_plane_A": [[2.8609, 0.0, 0.0], [-0.9536, 16.4066, 0.0]], "lower_crystal": {"fills_the_heights_below_A": 0.663, "vectors_A": [[2.8609, 0.0, 0.0], [-0.9536, 16.4066, 0.0], [0.0, -4.6559, 0.384]], "atoms_A": [["Nb", -0.698, 13.939, 6.999]]}, "atoms_between_A": [["Nb", 1.201, 6.397, 0.853], ["Nb", 1.178, 1.756, 1.231], ["Nb", 0.248, 13.52, 1.61], ["Nb", 0.283, 8.839, 2.012], ["Nb", 0.248, 4.187, 2.404], ["Nb", -0.71, 15.969, 2.78], ["Nb", 2.2, 11.301, 3.143], ["Nb", 2.185, 6.611, 3.566], ["Nb", 2.14, 1.997, 3.955], ["Nb", 1.234, 13.783, 4.303], ["Nb", 1.271, 9.062, 4.685], ["Nb", 1.206, 4.397, 5.122], ["Nb", 0.247, 16.237, 5.488], ["Nb", 0.33, 11.562, 5.78], ["Nb", 0.306, 6.803, 6.253], ["Nb", 0.232, 2.232, 6.704], ["Nb", -0.669, 14.049, 6.973], ["Nb", 2.253, 9.291, 7.309], ["Nb", 2.17, 4.58, 7.867], ["Nb", 1.207, 16.476, 8.236], ["Nb", 1.266, 11.811, 8.41], ["Nb", 1.237, 6.991, 8.914], ["Nb", 1.179, 2.456, 9.491], ["Nb", 0.26, 14.286, 9.663], ["Nb", 0.294, 9.531, 9.873], ["Nb", 0.272, 4.794, 10.649], ["Nb", 0.251, 0.311, 10.955], ["Nb", -0.674, 12.061, 11.016], ["Nb", 2.136, 7.227, 11.477], ["Nb", 2.285, 2.734, 12.303], ["Nb", 1.359, 14.517, 12.379], ["Nb", 1.336, 9.85, 12.437], ["Nb", 1.115, 5.095, 13.601], ["Nb", 0.88, 0.489, 13.739], ["Nb", -0.122, 12.258, 13.752], ["Nb", -0.013, 7.606, 13.924], ["Nb", 0.728, 14.585, 15.132], ["Nb", 0.732, 10.005, 15.149], ["Nb", 1.724, 2.799, 15.148], ["Nb", 1.604, 7.569, 16.345], ["Nb", 2.628, 0.488, 16.458], ["Nb", 1.666, 12.264, 16.477], ["Nb", -0.157, 5.063, 16.619], ["Nb", -0.208, 9.85, 17.781], ["Nb", -0.233, 14.533, 17.812], ["Nb", 0.733, 2.729, 17.892], ["Nb", 0.717, 7.28, 18.768], ["Nb", 0.738, 12.102, 19.158], ["Nb", 1.665, 0.343, 19.198], ["Nb", 1.695, 4.821, 19.567], ["Nb", 1.727, 9.588, 20.357], ["Nb", 1.674, 14.343, 20.525], ["Nb", 2.595, 2.507, 20.708], ["Nb", -0.207, 7.034, 21.324], ["Nb", -0.197, 11.86, 21.784], ["Nb", 0.692, 0.113, 21.953], ["Nb", 0.705, 4.616, 22.358], ["Nb", 0.77, 9.328, 22.91], ["Nb", 0.711, 14.083, 23.214], ["Nb", 1.619, 2.256, 23.508], ["Nb", 1.686, 6.834, 23.97], ["Nb", 1.696, 11.597, 24.405], ["Nb", 1.635, 16.259, 24.705], ["Nb", -0.258, 4.427, 25.095], ["Nb", -0.213, 9.104, 25.527], ["Nb", -0.261, 13.815, 25.903], ["Nb", 0.659, 2.027, 26.268], ["Nb", 0.7, 6.655, 26.663]], "upper_crystal": {"fills_the_heights_above_A": 26.854, "vectors_A": [[-2.8609, 0.0, 0.0], [0.9536, -16.4066, 0.0], [0.0, 4.6559, 0.384]], "atoms_A": [["Nb", 2.605, 2.468, 20.902]]}}, "notes_on_the_results": {"doubts": ["The bicrystal in which it was searched was distorted even in its grains' middles, so thicker grains may have another form."]}, "run_times": ["r²SCAN relaxation between two leads, in our DFT code (104 atoms): 475 s on 32 vCPUs (AMD EPYC).", "r²SCAN transmission in our DFT code (146 atoms): 1,701 s on 32 vCPUs (AMD EPYC 9755).", "PBEsol transmission in our DFT code (146 atoms): 3,710 s on 32 vCPUs (Intel Xeon).", "LAK transmission in our DFT code (146 atoms): 2,662 s on 32 vCPUs (AMD EPYC 9755)."]}